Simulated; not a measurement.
{"formula": "Ba2ThP2N6", "space_group": "R-3m", "property": "refractive index and optical absorption", "method": {"name": "r²SCAN by independent particles, moved to HSE06's gap, without excitons, local fields, phonons or spin–orbit coupling", "program": "dft", "known_error": "In our tests on 54 crystals with direct gaps over 1.2 eV, it missed the refractive index measured below the gap by 3% on average, while Abbe numbers were about a quarter too high, and absorption near the edge was often only half the measured."}, "notes": ["Local fields, which are strong in a molecule or a molecular ion, would lower the index most along its bonds, and can halve the birefringence.", "The onsets share the error of HSE06's gap. In our tests on 150 semiconductors to which it gave 1 to 4 eV, HSE06 missed the measured gap by 0.3 eV on average, and was up to about 1 eV too narrow in ionic ones.", "The remaining notes are on the crystal's structure and ground state.", "The gap in r²SCAN is typically 20 to 30% too narrow, by our tests."], "structure": {"cell": {"a": 5.884, "c": 18.701}, "sites": [["Ba", "6c", 0, 0, 0.212], ["Th", "3a", 0, 0, 0], ["P", "6c", 0, 0, 0.4159], ["N", "18h", 0.1546, 0.8454, 0.5835]], "relaxed_in": "r²SCAN", "starting_structure": "a calculated one from the Alexandria database"}, "values": {"refractive_index_at_long_wavelengths": 2.22, "electronic_permittivity": 4.92, "refractive_index_at_589_nm": 2.3, "refractive_index_at_589_nm_by_polarisation": {"across c": 2.39, "along c": 2.1}, "birefringence_at_long_wavelengths": 0.251, "birefringence_at_589_nm": 0.294, "abbe_number": 21, "onset_of_direct_absorption_at_1_per_μm_eV": 3.81, "onset_above_band_gap_eV": 1.04, "onset_of_direct_absorption_at_10_per_μm_eV": 4.49, "direct_absorption_at_589_nm_per_μm": 0, "efficiency_of_an_ideal_solar_cell_0.5_μm_thick_by_direct_absorption_percent": 0.8}, "ground_state": {"method": "r²SCAN", "program": "dft", "energy_above_hull_meV_per_atom": 67, "magnetic_order": "none"}, "notes_on_the_results": {"notes": ["Every transition is moved up by 0.69 eV, which makes the least direct gap 2.77 eV, as in HSE06. That is also its band gap.", "The transition across r²SCAN's least direct gap, at Γ, is forbidden or nearly so: its Kane energy 2|p|²/m is under 0.01 eV. The first transition at that point whose mean Kane energy is 1 eV or more lies 1.50 eV higher.", "Direct absorption that is under 1 per μm, but can still matter in a thick piece, begins at the least direct gap of 2.77 eV.", "Some polarisation reaches 1 per μm at 3.69 eV, and at 4.63 eV all of them do, a spread of 0.94 eV. By axis, it is first reached at 3.69 eV across c and 4.63 eV along c.", "Up to 10 eV, the mean ε₂, smoothed by 0.1 eV, has peaks of 8.1 at 5.6 eV and 7.0 at 7.5 eV.", "Sunlight (AM1.5G) offers 3.4 mA/cm² above the band gap of 2.77 eV, of which a film 500 nm thick on a mirror, with no reflection at its front, absorbs 0.4. With only the radiative loss of a perfect absorber with that gap, a film's efficiency would be 0.8%."]}, "run_times": {"this_property": ["HSE06 single point (11 atoms, 4×4×4 k-mesh): 14 s on 16 vCPUs (Intel Xeon).", "r²SCAN single point with independent-particle optics (11 atoms, 108 k-points, 97 bands, k·p interpolation between the k-points): 59 s on 4 vCPUs (Intel Xeon).", "r²SCAN single point with independent-particle optics (11 atoms, 108 k-points, 1 k-point for the optics, 40 empty bands): 13 s on 4 vCPUs (Intel Xeon).", "Together these used 8.5 vCPU-minutes."]}}